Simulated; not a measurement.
{"formula": "In2S3", "space_group": "I4_1/amd", "property": "point defect", "of": {"defect": "Zn on In's site", "site": ["In", "8e", 0, 0.25, 0.2045]}, "method": {"name": "HSE06 supercell at one k-point, with the atoms held where r²SCAN left them after a search in PBEsol, and corrected for its size", "program": "VASP 6.6.1, with our DFT code for the band gap and the permittivities, and pydefect 0.10.1 for the correction", "known_error": "Only two deep acceptors' levels were checked, which were 0.06 and 0.13 eV deeper than measured; it binds localised holes less deeply than our study in r²SCAN, by up to 2 eV in the widest gaps."}, "notes": ["Only the nearest neighbours are listed, so longer bonds may be left out.", "The remaining notes are on the crystal's structure and ground state.", "The gap in r²SCAN is typically 20 to 30% too narrow, by our tests."], "caution": "Some of these results are doubtful; see the notes after them.", "structure": {"origin_choice": 2, "cell": {"a": 7.678, "c": 32.653}, "sites": [["In", "8c", 0, 0, 0], ["In", "8e", 0, 0.25, 0.2045], ["In", "16h", 0, 0.018, 0.6679], ["S", "16h", 0, 0.0066, 0.7493], ["S", "16h", 0, 0.0118, 0.0778], ["S", "16h", 0, 0.0217, 0.4129]], "relaxed_in": "r²SCAN", "starting_structure": "a measured one from the Crystallography Open Database"}, "values": {"host_band_gap_eV": 1.87, "stable_charges": null, "transition_levels": [{"charges": "+2/-1", "above_valence_band_eV": null, "below_conduction_band_eV": null}]}, "ground_state": {"method": "r²SCAN", "program": "our DFT code", "energy_above_hull_meV_per_atom": 0, "magnetic_order": "none"}, "notes_on_the_results": {"notes": ["Charges from +3 to −1 were calculated, in a supercell of 80 atoms whose images lie 10.9 Å apart. There, at one mean-value k-point, away from Γ, VASP relaxed 17 defect structures with PBEsol, and then, with r²SCAN, the best at each charge that the defect held. A relaxation stops, often at its first step in the second functional, once it is predicted to gain under 4 meV more in the first or 8 meV in the second, and that gain is counted. One that runs out of steps may have up to 50 meV left. The size correction (after Kumagai and Oba) uses a static permittivity of 12.2 to 12.8 by axis. Of three sites it is on the one that is lowest at a charge of −1, by 0.62 and 0.65 eV in PBEsol. Its other charges were started only there, and on another site its levels may differ.", "VASP then ran HSE06 on four of the defect's structures and on the perfect cell, with the atoms held. Those are the states that were stable in r²SCAN or might become so, and the hybrid hasn't tested any other charge. The valence-band top is the perfect cell's highest level, moved by r²SCAN's step from its k-point to the true top, and the gap of 1.9 eV is HSE06's by our DFT code.", "The study in r²SCAN has these doubts. The closed shell at a charge of +1 came out unstable beside a stable open one, from whose structure it wasn't started. So a lower form or spin of it may have been missed, and its energy and levels aren't settled. By this method a hole also traps itself in the perfect crystal, by 0.33 eV, so no more than the rest of its depth binds it to the defect. The hybrid ran only on its structures, so a level beside a charge of +1 isn't settled here either.", "As the Fermi level rises through the gap, the defect's charge seems to go from +2 to −1. (+2/−1) isn't settled, and came out 0.46 eV above the valence-band top and 1.41 eV below the conduction-band bottom. It takes more than one electron at once (negative U), and there the charge +1 lies 0.07 eV higher and 0 lies 0.14 eV higher.", "Counting from the valence-band top, the study from r²SCAN's energies, in the same gap, has (+2/0) at 0.29 eV; (0/−1) at 0.55 eV. That study's energy at a charge of 0 isn't plain r²SCAN's, whose self-interaction tends to spread a carrier. The trapped hole's energy is taken from its orbital, as calculated in the same structure without that carrier. Not all of that study's levels are settled.", "At a charge of −1, it has 4 S at 2.39 Å, where In had 4 S at 2.49 Å. At a charge of +2, with one unpaired electron and 91% of the atoms' spin on two S, it has 4 S at 2.22 to 2.48 Å, where In had 4 S at 2.49 Å, and lies 0.7 Å off the site, and 2 S atoms have moved 1.0 Å towards the defect's site, and two S have formed a bond of 1.99 Å.", "With self-interaction taken out, the study in r²SCAN traps a hole 0.55 eV from the valence-band top, at a charge of 0. Methods can differ by half an eV or more on such a carrier, even on one structure."]}, "run_times": {"this_property": ["Our DFT code, r²SCAN single point (40 atoms, 9 k-points): 25 s on 4 vCPUs (Intel Xeon Platinum 8259CL).", "Our DFT code, HSE06 single point with band energies (40 atoms, 9 k-points, bands at 1 k-point): 75 s on 32 vCPUs (AMD EPYC).", "Our DFT code, r²SCAN single point with band energies (40 atoms, 25 k-points, bands at 4 k-points): 55 s on 4 vCPUs (Intel Xeon Platinum 8259CL).", "Our DFT code, r²SCAN DFPT Γ-point phonons, permittivity and Born charges with their ground state (40 atoms, 25 k-points, further k-points of its own for the field's response): 10 s on one H100 GPU.", "pydefect, finite-size charge corrections, 25 runs: 2 to 4 s each on 4 vCPUs (AMD EPYC), summing to 72 s.", "Its runs, timed or not, include those on the perfect crystal, and the semilocal search for the defect's structures."]}}